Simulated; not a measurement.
{"title": "Selective deposition: Ru(EtCp)₂ [bis(ethylcyclopentadienyl)ruthenium] on a layer of the inhibitor OctPO₃H₂ [octylphosphonic acid] on methylated amorphous SiO₂ (a model of SiOCH), with 2.8 Si–CH₃ and 1.4 OH per nm²", "layer": {"each_molecule_binds_by": "OctPO₃H₂ + OH* → PC₈H₁₈O₃* + H₂O", "molecules_in_the_full_cell": 1, "molecules_per_nm2": 0.7, "note": "The layer is taken as given here, whether or not it would form and last at a process's temperature."}, "notation": "A star marks what is bound to the surface, and an inhibitor's group is written as its formula in square brackets.", "series": [{"series": "Selective deposition: Ru(EtCp)₂ [bis(ethylcyclopentadienyl)ruthenium] on a layer of OctPO₃H₂ [octylphosphonic acid] on each surface", "what_changes": "the surface"}, {"series": "Selective deposition: each precursor on a layer of OctPO₃H₂ [octylphosphonic acid] on methylated amorphous SiO₂ (a model of SiOCH), with 2.8 Si–CH₃ and 1.4 OH per nm²", "what_changes": "the precursor"}, {"series": "Selective deposition: Ru(EtCp)₂ [bis(ethylcyclopentadienyl)ruthenium] on a layer of each inhibitor on methylated amorphous SiO₂ (a model of SiOCH), with 2.8 Si–CH₃ and 1.4 OH per nm²", "what_changes": "the inhibitor"}], "method": {"slab": "The slab was cut from a glass that the learned potential PET-MAD-S 1.6 quenched from the melt, and that r²SCAN+rVV10 relaxed to zero stress. Its lower part is held, and the cut bonds there are capped with H or OH. That potential chose which silanols to condense, and CH₃ then took the place of four of the six OH that were left. One OH lies in the open, and the other is sheltered, on a Si that also bears a CH₃. r²SCAN+rVV10 relaxed that, and found none of a learned potential's annealed forms lower. Learned potentials proposed the layer's packing. For this record DFT relaxed all but the 34 held atoms of the slab's 137 (Si₂₉PC₁₂H₃₇O₅₈), in a periodic cell of 12.05 by 12.04 Å at 91° (1.45 nm²) that is 30 Å high.", "dft": "Plane-wave PAW DFT, with a cutoff of 540 eV (around which the plane waves fade out), the Γ point alone, Gaussian smearing of 0.01 eV and a dipole correction. Each gas is one molecule in a box, at the same cutoff. Structures were converged on r²SCAN+rVV10's own forces, to 0.05 eV/Å, or at worst 0.1, unless a doubt says otherwise, by our optimiser, in which a learned potential only chooses the next point. Each energy is then a single point with a search for lower electronic states, magnetic ones included. The values in HSE06-D3(BJ), optB88-vdW, rev-vdW-DF2 and ωB97M-V are such single points on r²SCAN+rVV10's structures, and not those methods' own minima or saddles.", "search": "The structures were proposed by the potential PET-MAD (PET-MAD-S 1.6, learned from r²SCAN without spin), with D3(BJ) added. For binding, the whole precursor was dropped on the layer from up to 32 starts, and the lowest were briefly annealed with the layer. A reaction's own start counts as bound too, unless the potential's way in to it has a hump that would hinder it. A lower start behind such a hump is noted, or listed as a reaction if it binds by over 1.8 eV. Each search's energies count from the lowest, in DFT, of a few forms of the layer alone, among them any lower one that it had itself made. These reactions were searched, unless a note says otherwise: the sort that is fastest on the clean face and up to two others, at the roomiest places that the layer leaves, and the likeliest of a few sorts of attack on the inhibitor. For each, the precursor was lowered into the layer from up to 32 starts, held with its bonds half made, and annealed. The lowest structures were climbed to saddles, or scanned along those bonds. Where the top was low, the precursor was also drawn back out by stages, to look for a higher point on its way in. DFT then converged the best path's top and its products, but didn't follow the path between them. A saddle has a negative curvature in DFT along the reacting bonds, and may have soft unstable motions besides. Where none was reached, the top is a structure that springs held, without the springs' energy, which can lie above or below the true saddle. Where the way in has a top too, the values are for the one whose free energy at 500 K is estimated to be higher, and each rate takes whichever is higher by its own method and temperature. A second learned potential also annealed some of the best structures, and its structure is used where DFT found that clearly lower. Where that had lowered a saddle much, its products were also relaxed from there, and are given if they're clearly lower. A lower pose or path, or another reaction altogether, may exist.", "states": "All of these are r²SCAN+rVV10's, unless a key names another method. An atom's number is its place in the cell, and a bonded neighbour is any atom within about 1.3 times the sum of the covalent radii, which at a saddle can be a mere contact. Energies count from the surface before the step, with any arriving gas far away. A slab's gap and edges are those of the whole thin slab at its k-points, surface states and underside included, so they aren't the material's own. The dipole is the whole cell's, and is positive where its positive end is on top. The room above a site is the mean distance to the inhibitors' nearest heavy atom from points 1.5, 3 and 4.5 Å above it, each counted up to 6 Å. Positions are those of the precursor and the atoms that hold it, with the vacuum along +z.", "rates": "Rates are by transition-state theory, from each named method's energies on r²SCAN+rVV10's structures, with a value for each temperature. The spread is the range of the methods' logarithms. rev-vdW-DF2 and optB88-vdW are close kin, so their agreement shows little. Gases are ideal, with their translation, rigid rotation, symmetry number and spin. Estimated vibrations come from a rule of ours, which turns a gas's rigid motions into soft vibrations and is fitted to calculated ones, so their prefactors are only typical ones. On 919 calculated states, most of them outside that fit, it misses the free energy's thermal part by 12% on average (about 13-fold in a rate at 280 °C), and by far more with bulky ligands, so it's shifted to match a like calculated state where there is one. For a bulky precursor that is bonded or reacting on an insulator's layer, that shift instead comes from fits of ours to how tightly its structure is held, made on about 4,000 calculated states. With each face left out in turn, they miss those states' thermal part by 5% on average (about threefold in a rate at 250 °C). They're less sure in the most crowded states, and at a top that is no saddle. Every site is taken to cover 0.2 nm², to match the calculated one, to ignore its neighbours and to trap each molecule that strikes it while it's empty. Desorption follows from that by detailed balance. “At once” marks a constant over kT/h, about 10¹³ s⁻¹, where this theory fails and no spread is given. A reaction's rate is how fast an unreacted site is converted for good, if that were its only reaction. A product can fall back until its by-product leaves, or until a further step uses it up, which is assumed to take a second. Only the time that a site spends unreacted is counted, so a rate can exceed that step's. The rate includes the wait for a molecule, so it can't exceed the collisions, and methods that all reach that limit may still differ on the barrier. Tunnelling, other conformers and a weakly bound molecule's free gliding are left out, so the spread isn't the whole error. These are single steps on an ideal face, and not rates of growth."}, "known_errors": ["This method's transition states missed our check against measurements: r²SCAN+rVV10 put 18 of 19, mostly of small molecules on silicon and metals, lower against the gas than experiments do, and was off by 0.38 eV on average (76% of their mean size, or 3.7 decades in a rate at 250 °C), and rev-vdW-DF2 by 0.30 eV (59%). A second check judged r²SCAN+rVV10's mean errors by pass marks that we fixed beforehand. Its measurements are mostly of small molecules, and its desorptions mostly of weakly bound ones, near 200 K. The 55 free-energy barriers to desorption from metals were 22% off, mostly too high, which passes, but is no better than guessing one value for all (rev-vdW-DF2 was 30% off, mostly too low, and misses). Without Au and Ag r²SCAN+rVV10's error is 32%, which would miss. The 31 on bare oxides and graphite were 18% off, which passes (rev-vdW-DF2 was 29% off, and misses). The 20 prefactors of desorption were 1.5 decades off, mostly too high, which only just passes, but is no better than guessing one value for all. The 16 free-energy barriers to a first reaction on metals were 26% off, mostly too low, which misses (rev-vdW-DF2 was 26% off, mostly too low, and misses). The 14 free-energy barriers to a layer's decomposition on metals were 51% off, mostly too high, which misses, and is no better than guessing one value for all (rev-vdW-DF2 was 50% off, and misses). The worst was four times too high, in a perfect layer that left its fragments no free site, and 3 more layers gave no value. The 10 chances that a precursor reacts at a collision were 4.2 decades off, too high in 8, which misses, and is no better than guessing one value for all (rev-vdW-DF2 was 4.0 decades off, too high in 8, and misses). About half of those references are our estimates from the dose that saturates a face, whereas the calculation is for its best site. The 12 chances that H₂ or CH₄ reacts at a collision with a metal were 1.6 decades off, too high in 12, which passes (rev-vdW-DF2 was 1.0 decades off, too high in 10, and passes). The 43 full layers' densities were 27% off, which misses. On metals the outcome was right for 42 of 43 molecules that react on heating, and 18 of 27 that leave whole, which misses. Another 5 of its slowest cases hadn't ended. No rate was checked for a precursor of Mo, Ru or Hf, on a native oxide, or for any precursor on a layer.", "The layer is one packing in a small periodic cell, on an ideal slab, and a missing molecule repeats in every cell. A real layer has a range of gaps, and boundaries and dirt, and can spread aside to make room. A co-reactant can also change it, as by hydrolysing a silane's remaining ligands. So these numbers don't say whether a real film grows. No barrier in a layer has been checked against a measurement.", "Forty cases on layers were searched again, from another seed and with twice the effort. In r²SCAN+rVV10, 76 bound states moved by 0.06 eV on average (5% of the binding), and three were lower by 0.2 to 0.9 eV. 126 reactions' tops moved by 0.15 eV (13% of their mean distance from the gas's level): 12 were lower by 0.2 to 1.3 eV, and 14 higher by 0.2 to 1.0. So the fastest rate at 250 °C moved over a hundredfold on 17 of 75 faces. Both searches share their potentials and their rules for sites, and can miss the same path.", "Outside the rates, energies are electronic ones, extrapolated to no smearing, with no zero-point, thermal or entropy terms and no spin–orbit coupling. They hold for this slab and coverage, and the slab's size wasn't varied for this case.", "These are calculated steps on ideal slabs, and no forecast of whether or where a film grows, even where the methods agree. A rule that we built on such steps called 22 of 50 published cases of selective deposition rightly (44%), where always saying “no selectivity” gets 25.", "The SiOCH slab may not be in its lowest form. "], "doubts": ["This is one patch of 1.5 nm² of one glass, whose sites differ from each other and from other patches'. It has strained small rings, and hollows about 5 Å deep. Its methyls are all on top, where a real low-k film also has them inside, and often pores."], "on_the_full_layer": {"the_layer_alone": {"room_above_the_roomiest_site_Å": 4.8, "gap_eV": {"r²SCAN+rVV10": 5.84, "HSE06-D3(BJ)": 6.82}, "band_edges_from_the_vacuum_eV": {"r²SCAN+rVV10": {"highest_filled": -7.05, "lowest_empty": -1.21}, "HSE06-D3(BJ)": {"highest_filled": -7.82, "lowest_empty": -1.0}}, "dipole_e_Å": 0.02}, "binding": {"value": {"quantity": "adsorption energy of the whole precursor, which is negative where it binds", "eV": {"r²SCAN+rVV10": -0.89, "HSE06-D3(BJ)": -1.01, "optB88-vdW": -1.2, "rev-vdW-DF2": -0.82, "ωB97M-V": -1.03}, "agreement": "The slab's 5 methods with dispersion agree on the sign, and span 0.38 eV, or 43% of r²SCAN+rVV10's value."}, "held_by": "no bond or hydrogen bond, going by distances", "shortest_distances_Å": {"its H to the face's O": 2.28}, "height_of_its_Ru_above_the_undisturbed_layer's_highest_heavy_atom_Å": -0.3, "bader_charge_of_the_bound_molecule_e": 0.0}, "reactions": [{"sort": "exchange of its EtCp with the face's O–H", "equation": "O–H* + Ru(EtCp)₂ → O–Ru(EtCp)* + EtCpH", "outcome": "DFT converged a saddle, which in the learned potential leads from the whole precursor to the products. On the way in between the inhibitors, the potential found no hump that lay above both its own top of the reaction and a level 1.1 eV under the gas.", "values": [{"quantity": "energy of the saddle, from the layer and the gas apart", "eV": {"r²SCAN+rVV10": 1.6, "HSE06-D3(BJ)": 1.71, "optB88-vdW": 1.13, "rev-vdW-DF2": 1.61, "ωB97M-V": 1.79}, "agreement": "The slab's 5 methods with dispersion agree on the sign, and span 0.66 eV, or 41% of r²SCAN+rVV10's value."}, {"quantity": "barrier, from the bound precursor to the saddle", "eV": {"r²SCAN+rVV10": 2.5, "HSE06-D3(BJ)": 2.72, "optB88-vdW": 2.33, "rev-vdW-DF2": 2.43, "ωB97M-V": 2.82}, "agreement": "The slab's 5 methods with dispersion span 0.49 eV, or 20% of r²SCAN+rVV10's value."}, {"quantity": "that top less the same reaction's on the clean face, each from its own reactants apart, in its own cell and at its own best site, which needn't be the same one", "eV": {"r²SCAN+rVV10": 0.42, "HSE06-D3(BJ)": 0.47, "optB88-vdW": 0.32, "rev-vdW-DF2": 0.41, "ωB97M-V": 0.34}, "agreement": "The slab's 5 methods with dispersion agree on the sign, and span 0.15 eV, or 36% of r²SCAN+rVV10's value."}, {"quantity": "reaction energy with all the products on the surface, from the layer and the gas apart", "eV": {"r²SCAN+rVV10": 0.89, "HSE06-D3(BJ)": 1.04, "optB88-vdW": 0.39, "rev-vdW-DF2": 0.9, "ωB97M-V": 0.97}, "agreement": "The slab's 5 methods with dispersion agree on the sign, and span 0.65 eV, or 73% of r²SCAN+rVV10's value."}, {"quantity": "reaction energy with its last product in the gas, from the layer and the gas apart", "eV": {"r²SCAN+rVV10": 2.33, "HSE06-D3(BJ)": 2.32, "optB88-vdW": 1.95, "rev-vdW-DF2": 2.33, "ωB97M-V": 2.32}, "agreement": "The slab's 5 methods with dispersion agree on the sign, and span 0.38 eV, or 16% of r²SCAN+rVV10's value."}], "states": [{"state": "the reaction's top", "energy_eV": 1.6, "lengths_Å": {"H107–C139": 1.35, "Ru138–O106": 2.14, "O106–H107": 1.26, "Ru138–C139": 2.95, "Ru138–C140": 2.99, "Ru138–C143": 2.45, "Ru138–C144": 2.17, "Ru138–C145": 2.4}, "height_of_its_Ru_above_the_undisturbed_layer's_highest_heavy_atom_Å": -1.8, "bonded_neighbours_Å": {"O106": "Si72 1.61, Ru138 2.14", "H107": "C139 1.35", "Ru138": "8 C at 2.11 to 2.45, O106 2.14", "C139": "H146 1.08, H107 1.35, C140 1.43, C145 1.47"}, "bader_charges_e": {"O106": -1.44, "H107": 0.42, "Ru138": 0.81, "C139": -0.18}, "gap_eV": {"r²SCAN+rVV10": 2.42, "HSE06-D3(BJ)": 3.51}, "dipole_e_Å": 0.17}, {"state": "the products on the surface", "energy_eV": 0.89, "lengths_Å": {"H107–C139": 1.09, "Ru138–O106": 2.09, "O106–H107": 2.28, "Ru138–C139": 2.81, "Ru138–C140": 2.53, "Ru138–C143": 2.28, "Ru138–C144": 2.11, "Ru138–C145": 2.21}, "height_of_its_Ru_above_the_undisturbed_layer's_highest_heavy_atom_Å": -1.6, "bonded_neighbours_Å": {"O106": "Si72 1.57, Ru138 2.09", "H107": "C139 1.09", "Ru138": "O106 2.09, 9 C at 2.11 to 2.53", "C139": "H107 1.09, H146 1.10, C145 1.51, C140 1.51"}, "bader_charges_e": {"O106": -1.51, "H107": 0.06, "Ru138": 0.92, "C139": 0.06}, "gap_eV": {"r²SCAN+rVV10": 2.43, "HSE06-D3(BJ)": 3.58}, "dipole_e_Å": 0.49}, {"state": "the surface without what leaves", "energy_eV": 2.33, "lengths_Å": {"Ru138–O106": 1.99}, "height_of_its_Ru_above_the_undisturbed_layer's_highest_heavy_atom_Å": -3.1, "bonded_neighbours_Å": {"O106": "Si72 1.58, Ru138 1.99", "Ru138": "H96 1.97, O106 1.99, C159 2.07, C160 2.08, C156 2.09, C155 2.14, C161 2.14"}, "bader_charges_e": {"O106": -1.49, "Ru138": 0.81}, "gap_eV": {"r²SCAN+rVV10": 2.27, "HSE06-D3(BJ)": 3.6}, "dipole_e_Å": 0.24}]}, {"sort": "an attack at the inhibitor's own O–H, with the precursor bonding to that group's free O", "equation": "[C₈H₁₇O₃P]H* + Ru(EtCp)₂ → [C₈H₁₇O₃P]Ru(EtCp)* + EtCpH", "outcome": "DFT converged a saddle. On the way in between the inhibitors, the potential found no hump that lay above both its own top of the reaction and a level 1.1 eV under the gas.", "doubts": ["Some of these results are doubtful; see the notes after them."], "values": [{"quantity": "energy of the saddle, from the layer and the gas apart", "eV": {"r²SCAN+rVV10": 1.2, "HSE06-D3(BJ)": 1.34, "optB88-vdW": 0.86, "rev-vdW-DF2": 1.19, "ωB97M-V": 1.54}, "agreement": "The slab's 5 methods with dispersion agree on the sign, and span 0.68 eV, or 57% of r²SCAN+rVV10's value."}, {"quantity": "barrier, from the bound precursor to the saddle", "eV": {"r²SCAN+rVV10": 2.09, "HSE06-D3(BJ)": 2.35, "optB88-vdW": 2.05, "rev-vdW-DF2": 2.02, "ωB97M-V": 2.57}, "agreement": "The slab's 5 methods with dispersion span 0.55 eV, or 26% of r²SCAN+rVV10's value."}, {"quantity": "reaction energy with all the products on the surface, from the layer and the gas apart", "eV": {"r²SCAN+rVV10": 0.17, "HSE06-D3(BJ)": 0.36, "optB88-vdW": -0.19, "rev-vdW-DF2": 0.18, "ωB97M-V": 0.36}, "agreement": "The slab's 5 methods with dispersion disagree on the sign, and span 0.55 eV, or 324% of r²SCAN+rVV10's value."}, {"quantity": "reaction energy with its last product in the gas, from the layer and the gas apart", "eV": {"r²SCAN+rVV10": 1.96, "HSE06-D3(BJ)": 1.95, "optB88-vdW": 1.7, "rev-vdW-DF2": 1.9, "ωB97M-V": 2.03}, "agreement": "The slab's 5 methods with dispersion agree on the sign, and span 0.33 eV, or 17% of r²SCAN+rVV10's value."}], "states": [{"state": "the reaction's top", "energy_eV": 1.2, "lengths_Å": {"H137–C139": 1.45, "Ru138–O118": 2.22, "O119–H137": 1.18, "Ru138–C139": 3.05, "Ru138–C140": 3.02, "Ru138–C143": 2.38, "Ru138–C144": 2.1, "Ru138–C145": 2.38}, "height_of_its_Ru_above_the_undisturbed_layer's_highest_heavy_atom_Å": 0.4, "bonded_neighbours_Å": {"O118": "P116 1.50, Ru138 2.22", "O119": "H137 1.18, P116 1.53", "H137": "O119 1.18", "Ru138": "8 C at 2.10 to 2.38, O118 2.22", "C139": "H146 1.09, C140 1.41, C145 1.47"}, "bader_charges_e": {"O118": -1.51, "O119": -1.45, "H137": 0.49, "Ru138": 0.8, "C139": -0.19}, "gap_eV": {"r²SCAN+rVV10": 2.23, "HSE06-D3(BJ)": 3.21}, "dipole_e_Å": -0.16}, {"state": "the products on the surface", "energy_eV": 0.17, "lengths_Å": {"H137–C139": 1.09, "Ru138–O118": 2.14, "O119–H137": 2.31, "Ru138–C139": 2.79, "Ru138–C140": 2.35, "Ru138–C143": 2.18, "Ru138–C144": 2.12, "Ru138–C145": 2.21}, "height_of_its_Ru_above_the_undisturbed_layer's_highest_heavy_atom_Å": 0.5, "bonded_neighbours_Å": {"O118": "P116 1.53, Ru138 2.14", "O119": "P116 1.48", "H137": "C139 1.09", "Ru138": "9 C at 2.12 to 2.35, O118 2.14", "C139": "H137 1.09, H146 1.10, C145 1.51, C140 1.51"}, "bader_charges_e": {"O118": -1.49, "O119": -1.55, "H137": 0.06, "Ru138": 0.91, "C139": 0.06}, "gap_eV": {"r²SCAN+rVV10": 2.76, "HSE06-D3(BJ)": 3.9}, "dipole_e_Å": 0.44}, {"state": "the surface without what leaves", "energy_eV": 1.96, "lengths_Å": {"Ru138–O118": 2.04}, "height_of_its_Ru_above_the_undisturbed_layer's_highest_heavy_atom_Å": -0.2, "bonded_neighbours_Å": {"O118": "P116 1.54, Ru138 2.04", "O119": "P116 1.47", "Ru138": "H134 1.95, O118 2.04, C159 2.09, C161 2.10, C160 2.10, C156 2.13, C155 2.15, C114 2.48"}, "bader_charges_e": {"O118": -1.46, "O119": -1.53, "Ru138": 0.79}, "gap_eV": {"r²SCAN+rVV10": 2.45, "HSE06-D3(BJ)": 3.72}, "dipole_e_Å": 0.3}], "positions_Å": {"the reaction's top": "P116 11.29 0.26 17.26; O118 10.04 -0.50 17.57; O119 11.56 1.40 18.26; H137 11.04 1.05 19.26; Ru138 9.72 -2.03 19.15; C139 10.45 0.60 20.50; C140 9.05 0.66 20.33; C141 8.30 1.86 19.85; C142 6.79 1.74 19.92; C143 8.49 -0.61 20.60; C144 9.53 -1.45 21.16; C145 10.75 -0.78 20.89; H146 11.01 1.44 20.93; H147 8.64 2.73 20.42; H148 8.62 2.06 18.82; H149 6.43 0.92 19.30; H150 6.30 2.66 19.58; H151 6.46 1.55 20.95; H152 7.44 -0.83 20.62; H153 9.37 -2.30 21.81; H154 11.71 -1.11 21.28; C155 10.73 -3.71 18.26; C156 10.26 -4.01 19.59; C157 11.11 -4.50 20.71; C158 11.50 -5.97 20.52; C159 8.82 -3.89 19.56; C160 8.43 -3.52 18.22; C161 9.60 -3.42 17.44; H162 11.76 -3.73 17.94; H163 12.01 -3.89 20.78; H164 10.57 -4.38 21.66; H165 12.09 -6.10 19.61; H166 10.62 -6.61 20.44; H167 12.10 -6.33 21.36; H168 8.16 -4.07 20.39; H169 7.42 -3.34 17.89; H170 9.64 -3.08 16.42"}, "notes_on_the_results": {"doubts": ["Its saddle wasn't followed down to the reactants and the products."]}}], "rates": {"celsius": [150, 250, 350], "gas_pressure_Pa": 10, "log10_collisions_with_a_site_per_second": [4.2, 4.1, 4.1], "the_whole_molecule": {"vibrations": "estimated", "entropy_of_adsorption_J_per_mol_K_at_250_C_and_1_bar": -198, "desorption": {"log10_prefactor_per_second_at_250_C": 18.2, "arrhenius_activation_energy_eV_at_250_C": {"r²SCAN+rVV10": 0.78, "rev-vdW-DF2": 0.71, "optB88-vdW": 1.09, "HSE06-D3(BJ)": 0.9, "ωB97M-V": 0.92}, "log10_rate_constant_per_second": {"r²SCAN+rVV10": [8.9, 10.7, 11.9], "rev-vdW-DF2": [9.8, 11.4, 12.5], "optB88-vdW": [5.3, 7.8, 9.4], "HSE06-D3(BJ)": [7.5, 9.6, 11.0], "ωB97M-V": [7.3, 9.4, 10.8], "spread": [4.5, 3.6, 3.1]}}, "log10_share_of_sites_taken_if_it_did_not_react": {"r²SCAN+rVV10": [-4.7, -6.6, -7.8], "rev-vdW-DF2": [-5.6, -7.3, -8.4], "optB88-vdW": [-1.1, -3.7, -5.4], "HSE06-D3(BJ)": [-3.4, -5.5, -6.9], "ωB97M-V": [-3.1, -5.3, -6.7], "spread": [4.5, 3.6, 3.0]}}, "reactions": [{"equation": "O–H* + Ru(EtCp)₂ → O–Ru(EtCp)* + EtCpH", "vibrations": "estimated", "over_its_transition_state_from_the_bound_molecule": {"log10_prefactor_per_second_at_250_C": 12.5, "log10_rate_constant_per_second": {"r²SCAN+rVV10": [-15.8, -10.4, -6.7], "rev-vdW-DF2": [-15.0, -9.7, -6.2], "optB88-vdW": [-13.8, -8.8, -5.4], "HSE06-D3(BJ)": [-18.4, -12.5, -8.5], "ωB97M-V": [-19.6, -13.5, -9.3], "spread": [5.8, 4.7, 3.9]}}, "log10_rate_per_site_per_second_if_it_were_the_only_reaction": {"r²SCAN+rVV10": [-23.1, -17.9, -14.7], "rev-vdW-DF2": [-23.0, -17.9, -14.8], "optB88-vdW": [-18.5, -14.2, -11.3], "HSE06-D3(BJ)": [-23.0, -18.2, -15.4], "ωB97M-V": [-23.1, -18.8, -16.0], "spread": [4.6, 4.6, 4.7]}}, {"equation": "[C₈H₁₇O₃P]H* + Ru(EtCp)₂ → [C₈H₁₇O₃P]Ru(EtCp)* + EtCpH, where the inhibitor's group is in square brackets", "note": "By r²SCAN+rVV10 at 150 °C its product mostly falls back, so its rate rests on the assumed further step, and would be higher if that is quicker.", "vibrations": "estimated", "over_its_transition_state_from_the_bound_molecule": {"log10_prefactor_per_second_at_250_C": 12.9, "arrhenius_activation_energy_eV_at_250_C": {"r²SCAN+rVV10": 1.97, "rev-vdW-DF2": 1.89, "optB88-vdW": 1.93, "HSE06-D3(BJ)": 2.23, "ωB97M-V": 2.45}, "log10_rate_constant_per_second": {"r²SCAN+rVV10": [-10.6, -6.1, -3.1], "rev-vdW-DF2": [-9.7, -5.4, -2.4], "optB88-vdW": [-10.1, -5.7, -2.7], "HSE06-D3(BJ)": [-13.7, -8.6, -5.2], "ωB97M-V": [-16.2, -10.7, -6.9], "spread": [6.5, 5.3, 4.5]}}, "log10_reverse_rate_constant_per_second": {"r²SCAN+rVV10": [2.5, 4.5, 5.9], "rev-vdW-DF2": [2.7, 4.7, 6.1], "optB88-vdW": [2.2, 4.3, 5.8], "HSE06-D3(BJ)": [3.0, 4.9, 6.3], "ωB97M-V": [0.8, 3.2, 4.8], "spread": [2.2, 1.7, 1.5]}, "desorption_of_its_by_product": {"log10_prefactor_per_second_at_250_C": 18.9, "arrhenius_activation_energy_eV_at_250_C": {"r²SCAN+rVV10": 1.66, "rev-vdW-DF2": 1.59, "optB88-vdW": 1.76, "HSE06-D3(BJ)": 1.46, "ωB97M-V": 1.53}, "log10_rate_constant_per_second": {"r²SCAN+rVV10": [-0.9, 2.9, 5.5], "rev-vdW-DF2": [0.0, 3.6, 6.1], "optB88-vdW": [-2.1, 1.9, 4.6], "HSE06-D3(BJ)": [1.5, 4.9, 7.1], "ωB97M-V": [0.6, 4.2, 6.5], "spread": [3.6, 3.0, 2.5]}}, "log10_rate_of_first_reaching_its_product_per_site_per_second": {"r²SCAN+rVV10": [-15.3, -12.7, -10.9], "rev-vdW-DF2": [-15.2, -12.6, -10.8], "optB88-vdW": [-11.3, -9.4, -8.1], "HSE06-D3(BJ)": [-17.0, -14.1, -12.0], "ωB97M-V": [-19.3, -15.9, -13.6], "spread": [8.0, 6.5, 5.5]}, "log10_rate_per_site_per_second_if_it_were_the_only_reaction": {"r²SCAN+rVV10": [-17.7, -14.3, -11.5], "rev-vdW-DF2": [-17.7, -13.8, -11.1], "optB88-vdW": [-13.5, -11.8, -9.3], "HSE06-D3(BJ)": [-18.5, -14.4, -12.1], "ωB97M-V": [-19.6, -16.0, -13.6], "spread": [6.1, 4.2, 4.3]}}]}}, "run_times": ["annealing of the layer with the learned potential PET-MAD and D3(BJ) (137 atoms): 405 s on 16 vCPUs (AMD EPYC).", "search for the precursor's poses on the layer with the learned potential PET-MAD and D3(BJ) (170 atoms): 902 s on 16 vCPUs (AMD EPYC).", "search for the precursor's reaction in the layer with the learned potential PET-MAD and D3(BJ), 2 runs (170 atoms): 4,178 to 4,826 s each on 16 vCPUs (AMD EPYC).", "r²SCAN+rVV10 relaxation of a molecule in the DFT code, with the learned potential PET-MAD choosing the steps, 2 runs (33 atoms): 48 to 336 s each on 16 vCPUs (AMD EPYC).", "r²SCAN+rVV10 single point of a molecule in the DFT code, with a search for lower electronic states (33 atoms): 36 s on 16 vCPUs (AMD EPYC).", "r²SCAN+rVV10 relaxation, with the learned potential PET-MAD choosing the steps, 12 runs (137 to 170 atoms): 56 to 245 s each on 16 vCPUs (AMD EPYC, Intel Xeon).", "anneals by molecular dynamics, and relaxations with a learned potential, and not DFT, 3 runs (170 atoms): 67 to 158 s each on one shared H100.", "r²SCAN+rVV10 single point, with a search for lower electronic states, 8 runs (137 to 170 atoms): 72 to 219 s each on 16 vCPUs (AMD EPYC, Intel Xeon).", "r²SCAN+rVV10 search for a saddle in the DFT code, with the learned potential PET-MAD choosing the steps, 3 runs (170 atoms): 102 to 320 s each on 16 vCPUs (AMD EPYC, Intel Xeon).", "r²SCAN+rVV10 relaxation of a molecule in the DFT code, with the learned potential PET-MAD choosing the steps (17 atoms): 26 s on 8 vCPUs (AMD EPYC).", "r²SCAN+rVV10 single point of a molecule in the DFT code, with a search for lower electronic states (17 atoms): 52 s on 8 vCPUs (AMD EPYC).", "rev-vdW-DF2 single point, with a search for lower electronic states (137 atoms): 51 s on 16 vCPUs (AMD EPYC).", "optB88-vdW single point, with a search for lower electronic states (137 atoms): 37 s on 16 vCPUs (AMD EPYC).", "HSE06-D3(BJ) single point, with a search for lower electronic states (137 atoms): 174 s on 16 vCPUs (AMD EPYC).", "ωB97M-V single point, with a search for lower electronic states (137 atoms): 581 s on 16 vCPUs (AMD EPYC).", "rev-vdW-DF2 single point of a molecule in the DFT code, with a search for lower electronic states (33 atoms): 32 s on 16 vCPUs (AMD EPYC).", "optB88-vdW single point of a molecule in the DFT code, with a search for lower electronic states (33 atoms): 22 s on 16 vCPUs (AMD EPYC).", "HSE06-D3(BJ) single point of a molecule in the DFT code, with a search for lower electronic states (33 atoms): 10 s on one H200.", "ωB97M-V single point of a molecule in the DFT code, with a search for lower electronic states (33 atoms): 20 s on one H200.", "rev-vdW-DF2 single point of a molecule in the DFT code, with a search for lower electronic states (17 atoms): 24 s on 8 vCPUs (AMD EPYC).", "optB88-vdW single point of a molecule in the DFT code, with a search for lower electronic states (17 atoms): 18 s on 8 vCPUs (AMD EPYC).", "HSE06-D3(BJ) single point of a molecule in the DFT code, with a search for lower electronic states (17 atoms): 34 s on 8 vCPUs (AMD EPYC).", "ωB97M-V single point of a molecule in the DFT code, with a search for lower electronic states (17 atoms): 67 s on 8 vCPUs (AMD EPYC).", "rev-vdW-DF2 single points on 7 structures in the DFT code, with a search for lower electronic states (170 atoms): 393 s on 16 vCPUs (AMD EPYC).", "optB88-vdW single points on 7 structures in the DFT code, with a search for lower electronic states (170 atoms): 1,052 s on 16 vCPUs (Intel Xeon).", "HSE06-D3(BJ) single points on 7 structures in the DFT code, with a search for lower electronic states (170 atoms): 1,999 s on 16 vCPUs (AMD EPYC).", "a run of the DFT code that needed more memory (170 atoms): 1,250 s on 16 vCPUs (AMD EPYC).", "ωB97M-V single points on 7 structures in the DFT code, with a search for lower electronic states (170 atoms): 10,062 s on 32 vCPUs (Intel Xeon)."]}